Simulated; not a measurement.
{"formula": "K2Ir3O9", "space_group": "I23", "property": "band gap", "method": {"name": "HSE06, without phonons or spin–orbit coupling", "program": "dft", "known_error": "In our tests HSE06 left no gap in two magnets that are measured to have one of about 1 eV or more."}, "notes": ["The calculation keeps the crystal's symmetry, so it could miss a gap that needs orbitals or charges to order, or atoms to pair.", "Spin–orbit coupling, which is left out, can open a gap in a partly filled 4d or 5d shell.", "An atomic sphere holds only a third to three quarters of a 4d or 5d ion's spin.", "The remaining notes are on the crystal's structure and ground state.", "Without a U, r²SCAN can turn an insulating oxide or halide with moments into a metal.", "The magnetic orders were compared without spin–orbit coupling, which is strong on Ir, and can change which is lowest.", "r²SCAN can give a metal moments that are too large, or that the real one lacks, and can choose the wrong order."], "structure": {"cell": {"a": 9.391}, "sites": [["K", "8c", 0.1716, 0.1716, 0.1716], ["Ir", "12e", 0.3403, 0.5, 0], ["O", "12d", 0.3642, 0, 0], ["O", "24f", 0.0072, 0.3483, 0.7032]], "relaxed_in": "r²SCAN", "starting_structure": "a guess, made by putting other elements into another crystal's structure, and relaxing or resizing it with learned potentials"}, "values": {"band_gap_eV": 0.0, "sizes_of_the_largest_moments_within_atomic_spheres_μB": {"Ir": 0.76, "O": 0.19}}, "ground_state": {"method": "r²SCAN", "program": "dft", "energy_above_hull_meV_per_atom": 0, "band_gap_eV": 0.0, "band_gap_with_spin_orbit_eV": 0.0, "magnetic_order": "antiferromagnetic"}, "notes_on_the_results": {"notes": ["The remaining notes are on the crystal's structure and ground state.", "Spin–orbit coupling takes the ground state's density of states at the Fermi level from 0.23 to 0.33 per eV per atom.", "Spin–orbit coupling takes the ground state's largest spin moment from 0.35 to 0.20 μB."]}, "run_times": {"this_property": ["HSE06 single point with band energies, 2 runs (56 atoms, 2×2×2 k-mesh, bands at 1 k-point, spin-polarised): 72 to 79 s each on 32 vCPUs (Intel Xeon).", "PBEsol+U single point, 6 runs (56 atoms, 4 k-points, spin-polarised): 19 to 55 s each on 4 vCPUs (Intel Xeon), summing to 3.0 min.", "PBEsol+U search for the lowest filling of the orbitals (56 atoms, 4 k-points, spin-polarised, light settings): 1.9 min on 16 vCPUs (AMD EPYC).", "Together these used 2.0 vCPU-hours."]}}